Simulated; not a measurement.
{"formula": "CeSe2S", "space_group": "P2_1/m", "property": "phonon spectrum", "method": {"name": "harmonic phonons by finite displacements in r²SCAN+rVV10", "program": "The DFT code for the forces and phonopy 4.13 for the interpolation, with our own scripts for the force constants and sums", "known_error": "In our tests of r²SCAN on insulators without moments, the highest optical frequency at Γ, without any longitudinal shift, was typically 1.3% from the measured one (91 crystals) and the entropy at 298 K 1.2% (62), with nine in ten within about 6 and 4%, but one soft polar mode was 30% too low."}, "notes": ["The force constants are from frozen waves at 8 distinct wavevectors, on a superlattice that is at least 8 Å across.", "The LO–TO splitting is from Born charges and ε∞ found by perturbation theory with r²SCAN.", "The optical frequencies at Γ are without the shift of the longitudinal modes.", "The sums over the modes are given whether or not the crystal survives to each temperature, and leave out anharmonicity and thermal expansion.", "An instability between the calculated wavevectors could be missed, as could a weak one to a uniform strain.", "The Debye temperature is that of a Debye spectrum with the same mean frequency, and can lie far from the usual one, which rests on the sound waves.", "The dispersion's lines are in the reciprocal axes of the conventional cell, and run from Γ up to the wave that doubles the primitive cell. A point with * is interpolated, which is least sure for the lowest branches, and can make a real mode imaginary. At ζ = 0 the longitudinal modes have their shift for that direction. On a superlattice under 10 Å across, a low mode with * can be off by half or more, as one was in our test of HfVGe.", "Wavevectors q are in the reciprocal axes of the conventional cell.", "The remaining notes are on the crystal's structure and ground state.", "r²SCAN leaves the 4f electron of trivalent Ce at the Fermi level, which can make an insulator a metal. A partly filled 4f shell has several states in r²SCAN, and a calculation can end in one that is up to 0.1 eV per atom above the lowest."], "caution": "Some of these results are doubtful; see the notes after them.", "structure": {"cell": {"a": 5.504, "b": 4.096, "c": 9.356, "beta": 97.28}, "sites": [["Ce", "2e", 0.2187, 0.25, 0.3551], ["Se", "2e", 0.0466, 0.25, 0.8238], ["Se", "2e", 0.6293, 0.25, 0.8443], ["S", "2e", 0.735, 0.25, 0.4419]], "relaxed_in": "r²SCAN+rVV10", "starting_structure": "a guess, made by putting other elements into another crystal's structure, and relaxing or resizing it with learned potentials"}, "values": {"has_imaginary_modes": false, "highest_frequency_cm-1": 309, "optical_frequencies_at_gamma_cm-1": [36, 49, 60, 70, 74, 74, 86, 132, 140, 145, 146, 150, 165, 205, 209, 215, 223, 252, 262, 296, 300], "highest_longitudinal_frequency_at_gamma_cm-1": 301, "frequencies_at_zone_boundary_cm-1": {"q = (0, 0, 1/2)": [14, 21, 35, 37, 46, 54, 70, 74, 74, 74, 133, 139, 146, 146, 154, 165, 205, 209, 215, 223, 252, 271, 298, 302], "q = (0, 1/2, 0)": [37, 37, 55, 55, 59, 59, 99, 99, 114, 114, 120, 120, 146, 146, 171, 171, 220, 220, 229, 229, 233, 233, 295, 295], "q = (0, 1/2, 1/2)": [37, 37, 57, 57, 60, 60, 97, 97, 114, 114, 120, 120, 146, 146, 171, 171, 220, 220, 229, 229, 234, 234, 295, 295], "q = (1/2, 0, 0)": [40, 41, 45, 57, 74, 78, 88, 92, 94, 94, 140, 140, 144, 153, 161, 170, 207, 209, 227, 227, 266, 269, 306, 309], "q = (1/2, 0, 1/2)": [42, 44, 47, 47, 74, 76, 92, 93, 94, 97, 139, 140, 144, 151, 161, 170, 207, 209, 227, 227, 267, 267, 306, 309], "q = (1/2, 1/2, 0)": [61, 61, 76, 76, 85, 85, 95, 95, 129, 129, 133, 133, 146, 146, 174, 174, 199, 199, 223, 223, 264, 264, 304, 304], "q = (1/2, 1/2, 1/2)": [61, 61, 75, 75, 83, 83, 97, 97, 128, 128, 134, 134, 145, 145, 174, 174, 199, 199, 223, 223, 264, 264, 304, 304]}, "dispersion_cm-1": {"(ζ, 0, 0)": {"ζ = 0": [0, 0, 0, 36, 50, 60, 70, 74, 74, 86, 132, 140, 145, 146, 150, 165, 205, 215, 223, 252, 253, 263, 297, 300], "ζ = 1/8*": [10, 12, 29, 45, 54, 57, 74, 77, 78, 84, 133, 142, 145, 146, 153, 165, 205, 214, 223, 247, 256, 265, 298, 301], "ζ = 1/4*": [23, 23, 50, 53, 60, 66, 80, 84, 85, 86, 134, 143, 144, 150, 156, 166, 205, 212, 223, 239, 261, 268, 301, 304], "ζ = 3/8*": [34, 35, 49, 58, 71, 74, 85, 90, 91, 92, 137, 142, 144, 153, 158, 169, 206, 210, 225, 232, 265, 269, 305, 308], "ζ = 1/2": [40, 41, 45, 57, 74, 78, 88, 92, 94, 94, 140, 140, 144, 153, 161, 170, 207, 209, 227, 227, 266, 269, 306, 309]}, "(0, ζ, 0)": {"ζ = 0": [0, 0, 0, 36, 49, 60, 70, 74, 75, 86, 140, 142, 145, 146, 149, 165, 209, 215, 223, 247, 252, 262, 296, 300], "ζ = 1/8*": [17, 20, 36, 47, 48, 65, 70, 80, 82, 85, 138, 143, 144, 147, 153, 162, 210, 217, 222, 248, 251, 256, 296, 299], "ζ = 1/4*": [32, 36, 38, 48, 62, 73, 84, 86, 92, 95, 134, 136, 145, 148, 156, 166, 213, 219, 220, 244, 245, 246, 295, 298], "ζ = 3/8*": [36, 38, 49, 53, 60, 65, 93, 100, 105, 107, 126, 128, 145, 147, 162, 173, 218, 219, 222, 233, 237, 240, 295, 296], "ζ = 1/2": [37, 37, 55, 55, 59, 59, 99, 99, 114, 114, 120, 120, 146, 146, 171, 171, 220, 220, 229, 229, 233, 233, 295, 295]}, "(0, 0, ζ)": {"ζ = 0": [0, 0, 0, 36, 49, 60, 70, 74, 74, 86, 132, 140, 145, 146, 151, 165, 205, 209, 215, 223, 252, 271, 300, 301], "ζ = 1/8*": [5, 8, 12, 36, 48, 59, 70, 74, 74, 84, 132, 140, 145, 146, 151, 165, 205, 209, 215, 223, 252, 271, 300, 301], "ζ = 1/4*": [10, 14, 23, 36, 47, 57, 70, 74, 74, 81, 133, 140, 146, 146, 152, 165, 205, 209, 215, 223, 252, 271, 299, 302], "ζ = 3/8*": [13, 19, 32, 37, 46, 55, 70, 74, 74, 76, 133, 139, 146, 146, 154, 165, 205, 209, 215, 223, 252, 271, 299, 302], "ζ = 1/2": [14, 21, 35, 37, 46, 54, 70, 74, 74, 74, 133, 139, 146, 146, 154, 165, 205, 209, 215, 223, 252, 271, 298, 302]}}, "density_of_states": {"bin_width_cm-1": 20, "percent_of_modes": [0, 3, 10, 13, 11, 4, 8, 13, 6, 1, 7, 8, 4, 4, 3, 5]}, "mean_frequency_cm-1": 150, "mean_frequency_by_element_cm-1": {"Ce": 127, "Se": 128, "S": 218}, "debye_temperature_of_the_mean_frequency_K": 288, "widest_gap_cm-1": 24, "branch_groups": [{"branches": 16, "range_cm-1": [0, 175], "kinetic_energy_percent": {"Se": 62, "Ce": 33}}, {"branches": 6, "range_cm-1": [198, 271], "kinetic_energy_percent": {"S": 87, "Ce": 11}}, {"branches": 2, "range_cm-1": [295, 309], "kinetic_energy_percent": {"Se": 98}}], "zero_point_energy_meV_per_atom": 27.9, "vibrational_free_energy_meV_per_atom": {"50 K": 27, "100 K": 22, "200 K": -2, "298 K": -36, "600 K": -184, "1000 K": -439}, "vibrational_entropy_J_per_K_mol_atoms": {"50 K": 5.8, "100 K": 14.9, "200 K": 28.7, "298 K": 37.9, "600 K": 54.8, "1000 K": 67.4}, "isochoric_heat_capacity_J_per_K_mol_atoms": {"50 K": 9.3, "100 K": 17.0, "200 K": 22.2, "298 K": 23.6, "600 K": 24.6, "1000 K": 24.8}, "isochoric_specific_heat_at_298_K_J_per_g_K": 0.286, "mean_on_site_force_constant_N_per_m": {"Ce": 161, "Se": 110, "S": 94}, "rms_displacement_along_one_axis_at_298_K_Å": {"Ce": 0.097, "Se": 0.131, "S": 0.101}, "rms_displacement_along_one_axis_at_0_K_Å": {"Ce": 0.036, "Se": 0.049, "S": 0.052}, "rms_displacement_by_axis_at_298_K_Å": {"Ce": {"a": 0.098, "b": 0.082, "c": 0.11}, "Se": {"a": 0.121, "b": 0.132, "c": 0.138}, "S": {"a": 0.093, "b": 0.1, "c": 0.11}}}, "ground_state": {"method": "r²SCAN+rVV10", "program": "dft", "energy_above_hull_meV_per_atom": 12, "magnetic_order": "none"}, "notes_on_the_results": {"notes": ["The zone's boundary is listed only where a wave doubles the cell. The softest mode there has 45% of its kinetic energy on Se, 45% on Ce and 10% on S, and moves the atoms mostly along a.", "The displacements are rough, since they rest on long waves that slide layers, chains or molecules past one another.", "The remaining notes are on the crystal's structure and ground state.", "Another structure of this formula, one from Alexandria in space group Cmcm, lies 11 meV per atom below the crystal.", "At its size, the gap in r²SCAN+rVV10 is typically 20 to 40% too narrow, by our tests, and can be under half the real one.", "Its Ce comes out tetravalent, with no moment, which is doubtful in a compound without N, O, F or Cl: in our tests Ce was trivalent in all 30 such compounds that had a gap and a measured structure, though most of their formulas ask for that. So the real crystal, if it exists, may have moments on Ce, and then a narrower gap or none, whatever the method's usual error."]}, "run_times": {"this_property": ["r²SCAN+rVV10 single point, 65 runs: from 9 s (8 atoms, 288 k-points) to 98 s (16 atoms, 144 k-points) on 16 vCPUs, summing to 43 min.", "r²SCAN DFPT permittivity and Born charges with their ground state (8 atoms, 120 k-points, 480-point k-mesh for the field's response in a reduced basis, 840-point k-mesh for the sum of the electric susceptibility): 2.4 min on 16 vCPUs (AMD EPYC).", "phonopy, phonon spectrum and thermal properties from given force constants (8 atoms): 3 s on 4 vCPUs (AMD EPYC).", "phonopy, phonon density of states from given force constants (8 atoms): 2 s on 4 vCPUs (AMD EPYC).", "phonopy, phonon dispersion from given force constants (8 atoms): 2 s on 4 vCPUs (AMD EPYC).", "Together these used 12 vCPU-hours."]}}